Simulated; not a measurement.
{"formula": "Ta6MoPt", "space_group": "I4/mmm", "property": "orbital make-up of the electronic states", "method": {"name": "r²SCAN, with Löwdin's projections of the states", "program": "our DFT code", "known_error": "In our tests on 61 crystals, our DFT code and VASP agreed within 0.05 eV on a centre and 1 point on a share nine times in ten, but another choice of orbitals often changes a share by 10 to 60% of itself, and typically moves a centre by 0.1 eV, or by 0.3 for an early metal's d and 0.7 for a metal's p."}, "notes": ["Our DFT code projects the states on free atoms' orbitals, made orthogonal by Löwdin's method, and our own script averages over energy, so counts and shares are approximate.", "A shell's centre is the mean energy of the middle 80% of its filled states, over all its element's atoms, and its marks are the means around their 10% and 90% points. Its count includes its share of the bonds, so a formally empty shell has one too.", "Energies are from the Fermi level, and states are counted down to −12 eV, or −17 for Ta 5d and Mo 4d. A shell may have gaps between its marks, so its centre is a mean and needn't be a level. Weight in a distant band can pull a mark far out, and the centre too.", "Densities of states are of both spins, and are converged to about 5%, except beside narrow peaks and in dips. Those at the Fermi level are averaged over about 0.1 eV, so beside a steep edge they take in its tail.", "The rest of the states lies in shells that aren't named, such as most elements' outer s, or in no orbital, as between the atoms. Most metals' empty p shells aren't projected on, so their neighbours' counts and shares take in part of that weight.", "These states are calculated without spin–orbit coupling, which would split Pt 5d and Ta 5d."], "structure": {"cell": {"a": 4.565, "c": 13.246}, "sites": [["Ta", "4e", 0, 0, 0.2481], ["Ta", "8g", 0, 0.5, 0.1231], ["Mo", "2a", 0, 0, 0], ["Pt", "2b", 0, 0, 0.5]], "relaxed_in": "r²SCAN", "starting_structure": "a calculated one from the Alexandria database"}, "values": {"filled_shells": {"Ta 5d": {"electrons_per_atom": 4.0, "centre_eV": -2.23, "lower_mark_eV": -4.8, "upper_mark_eV": -0.6}, "Mo 4d": {"electrons_per_atom": 5.5, "centre_eV": -2.15, "lower_mark_eV": -4.7, "upper_mark_eV": -0.8}, "Pt 5d": {"electrons_per_atom": 8.7, "centre_eV": -4.68, "lower_mark_eV": -5.5, "upper_mark_eV": -2.3}}, "states_at_the_fermi_level_per_eV_per_atom": 0.56, "mean_states_per_eV_per_atom_in_ranges_from_the_fermi_level": {"−1.5 to 0 eV": 1.02, "−0.3 to 0 eV": 0.61, "0 to 0.3 eV": 0.49, "0 to 1.5 eV": 0.64}, "shares_at_the_fermi_level_percent": {"Ta 5d": 65, "Pt 5d": 11, "Mo 4d": 9, "the rest": 15}, "states_at_the_fermi_level_per_eV_per_atom_of_its_element": {"Ta 5d": 0.48, "Mo 4d": 0.42, "Pt 5d": 0.49}}, "ground_state": {"method": "r²SCAN", "program": "our DFT code", "energy_above_hull_meV_per_atom": 46, "magnetic_order": "none"}, "notes_on_the_results": {"notes": ["Within 1.5 eV of the Fermi level the density of states, per eV and atom and averaged over about 0.1 eV, is highest (1.43) at the lower end of that range. Within 1.5 eV of the Fermi level it is lowest (0.35) at +1.25 eV."]}, "run_times": {"this_property": ["Our DFT code, r²SCAN single point with density of states (8 atoms, 8×8×8 k-mesh, 15×15×15 k-mesh for the density of states): 21 s on 16 vCPUs (AMD EPYC)."]}}